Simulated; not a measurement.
{"formula": "SrCuInSe3", "space_group": "P2_1/m", "property": "refractive index and optical absorption", "method": {"name": "r²SCAN+rVV10 by independent particles, moved to HSE06's gap, without excitons, local fields, phonons or spin–orbit coupling", "program": "dft", "known_error": "In our tests on 54 crystals with direct gaps over 1.2 eV, it missed the refractive index measured below the gap by 3% on average, while Abbe numbers were about a quarter too high, and absorption near the edge was often only half the measured."}, "notes": ["The onsets share the error of HSE06's gap. In our tests on 80 compounds of Cu or Ag, HSE06 missed the measured gap by 0.35 eV on average, and was usually too narrow.", "The remaining notes are on the crystal's structure and ground state.", "r²SCAN+rVV10 puts Cu's and Ag's filled d levels too high, so such a compound's gap is typically 0.6 to 1.1 eV too narrow, and can close."], "caution": "Some of these results are doubtful; see the notes after them.", "values": {"refractive_index_at_long_wavelengths": 2.72, "electronic_permittivity": 7.42, "refractive_index_at_589_nm": 3.1, "refractive_index_at_589_nm_by_polarisation": {"at 23° from a": 2.9, "along b": 2.98, "at 37° from c": 3.38}, "birefringence_at_long_wavelengths": 0.206, "birefringence_at_589_nm": 0.476, "abbe_number": null, "onset_of_direct_absorption_at_1_per_μm_eV": 1.37, "onset_above_band_gap_eV": 0.21, "onset_of_direct_absorption_at_10_per_μm_eV": 2.53, "direct_absorption_at_589_nm_per_μm": 2.9, "efficiency_of_an_ideal_solar_cell_0.5_μm_thick_by_direct_absorption_percent": 23.2}, "structure": {"cell": {"a": 8.383, "b": 4.06, "c": 8.783, "beta": 103.79}, "sites": [["Sr", "2e", 0.1845, 0.25, 0.2462], ["Cu", "2e", 0.065, 0.25, 0.574], ["In", "2e", 0.6677, 0.25, 0.153], ["Se", "2e", 0.1084, 0.25, 0.8641], ["Se", "2e", 0.5625, 0.25, 0.8388], ["Se", "2e", 0.7683, 0.25, 0.4693]], "relaxed_in": "r²SCAN+rVV10", "starting_structure": "a calculated one from the Open Quantum Materials Database"}, "ground_state": {"method": "r²SCAN+rVV10", "program": "dft", "energy_above_hull_meV_per_atom": 44, "magnetic_order": "none"}, "notes_on_the_results": {"notes": ["Every transition is moved up by 0.57 eV, which makes the least direct gap 1.16 eV, as in HSE06. That is also its band gap.", "The transition across r²SCAN+rVV10's least direct gap, at Γ, is weak: its Kane energy 2|p|²/m is 0.08 eV, as a mean over polarisations. The first transition at that point whose mean Kane energy is 1 eV or more lies 0.49 eV higher.", "Some polarisation reaches 1 per μm at 1.33 eV, and each has done so by 1.96 eV. But they don't all reach it at once until 2.13 eV.", "Up to 8 eV, the mean ε₂, smoothed by 0.1 eV, has peaks of 4.9 at 2.8 eV and 11 at 6.6 eV.", "Light of 589 nm lies above the direct gap, so the index there is the real part of a complex one, which we haven't tested and which can change fast with the wavelength. The mean index rises by 0.3746 from 656 to 486 nm, for an Abbe number of 5.6, which doesn't count, since the crystal absorbs at or near those wavelengths.", "Sunlight (AM1.5G) offers 41.9 mA/cm² above the band gap of 1.16 eV, of which a film 500 nm thick on a mirror, with no reflection at its front, absorbs 29.4. With only the radiative loss of a perfect absorber with that gap, a film's efficiency would be 23.2%."]}, "run_times": {"this_property": ["HSE06 single point with band energies (12 atoms, 48 k-points, bands at 4 k-points): 31 s on 16 vCPUs (AMD EPYC).", "r²SCAN+rVV10 single point with independent-particle optics (12 atoms, 120 k-points, 154 bands, k·p interpolation between the k-points): 41 s on 16 vCPUs (AMD EPYC).", "r²SCAN+rVV10 single point with independent-particle optics (12 atoms, 120 k-points, 1 k-point for the optics, 29 empty bands): 22 s on 16 vCPUs (AMD EPYC).", "Together these used 25 vCPU-minutes."]}}